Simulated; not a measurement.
{"formula": "FeRhIr2", "space_group": "Pmm2", "property": "orbital make-up of the electronic states", "method": {"name": "r²SCAN, with Löwdin's projections of the states", "program": "our DFT code", "known_error": "In our tests on 61 crystals, our DFT code and VASP agreed within 0.05 eV on a centre and 1 point on a share nine times in ten, but another choice of orbitals often changes a share by 10 to 60% of itself, and typically moves a centre by 0.1 eV, or by 0.3 for an early metal's d and 0.7 for a metal's p."}, "notes": ["Our DFT code projects the states on free atoms' orbitals, made orthogonal by Löwdin's method, and our own script averages over energy, so counts and shares are approximate.", "A shell's centre is the mean energy of the middle 80% of its filled states, over all its element's atoms, and its marks are the means around their 10% and 90% points. Its count includes its share of the bonds, so a formally empty shell has one too.", "Energies are from the Fermi level, and states are counted down to −12 eV. A shell may have gaps between its marks, so its centre is a mean and needn't be a level. Weight in a distant band can pull a mark far out, and the centre too.", "Densities of states are of both spins, and are converged to about 5%, except beside narrow peaks and in dips. Those at the Fermi level are averaged over about 0.1 eV, so beside a steep edge they take in its tail.", "The rest of the states lies in shells that aren't named, such as most elements' outer s, or in no orbital, as between the atoms. Most metals' empty p shells aren't projected on, so their neighbours' counts and shares take in part of that weight.", "These states are calculated without spin–orbit coupling, which would split Ir 5d.", "The remaining notes are on the crystal's structure and ground state.", "r²SCAN puts the magnetic metals Cr, Fe and Co too low in energy beside many of their compounds, so one that has been made can seem unstable, most of all where that element is among its competing phases.", "r²SCAN can give a metal moments that are too large, or that the real one lacks, and can choose the wrong order."], "structure": {"cell": {"a": 2.716, "b": 3.761, "c": 5.352}, "sites": [["Fe", "1a", 0, 0, 0], ["Rh", "1d", 0.5, 0.5, 0.244], ["Ir", "1a", 0, 0, 0.5007], ["Ir", "1d", 0.5, 0.5, 0.7509]], "relaxed_in": "r²SCAN", "starting_structure": "a calculated one from the Alexandria database"}, "values": {"filled_shells": {"Fe 3d": {"electrons_per_atom": 6.5, "centre_eV": -3.53, "lower_mark_eV": -5.7, "upper_mark_eV": -1.0}, "Rh 4d": {"electrons_per_atom": 8.3, "centre_eV": -3.18, "lower_mark_eV": -5.9, "upper_mark_eV": -0.9}, "Ir 5d": {"electrons_per_atom": 7.9, "centre_eV": -3.8, "lower_mark_eV": -6.5, "upper_mark_eV": -0.9}}, "states_at_the_fermi_level_per_eV_per_atom": 0.92, "mean_states_per_eV_per_atom_in_ranges_from_the_fermi_level": {"−1.5 to 0 eV": 1.0, "−0.3 to 0 eV": 0.76, "0 to 0.3 eV": 1.09, "0 to 1.5 eV": 1.07}, "shares_at_the_fermi_level_percent": {"Ir 5d": 49, "Fe 3d": 22, "Rh 4d": 22, "the rest": 7}, "states_at_the_fermi_level_per_eV_per_atom_of_its_element": {"Fe 3d": 0.8, "Rh 4d": 0.79, "Ir 5d": 0.9}}, "ground_state": {"method": "r²SCAN", "program": "our DFT code", "energy_above_hull_meV_per_atom": 53, "magnetic_order": "antiferromagnetic"}, "notes_on_the_results": {"notes": ["Within 1.5 eV of the Fermi level the density of states, per eV and atom and averaged over about 0.1 eV, is highest (1.41) at −1.40 eV. Within 1.5 eV of the Fermi level it is lowest (0.73) at −0.15 eV."]}, "run_times": {"this_property": ["Our DFT code, r²SCAN single point with density of states (8 atoms, 520 k-points, 2,592-point k-mesh for the density of states, spin-polarised): 55 s on 16 vCPUs (Intel Xeon)."]}}